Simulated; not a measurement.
{"formula": "NiRhO4", "space_group": "I4_1md", "property": "electric field gradients and quadrupole couplings", "method": {"name": "r²SCAN+U (U = 2.4 eV on Ni)", "program": "our DFT code", "known_error": "In our tests on 74 crystals, none a known magnet or with a U, 83 quadrupole couplings lay typically 10% from the measured ones, but small ones can be far off, and in four salts with nearly degenerate d orbitals Fe's Mössbauer splittings were mostly 1.6 to 3 times too large."}, "notes": ["The gradients are for atoms at rest. Vzz is the tensor's principal value of largest size. A coupling is the size of eQVzz/h, for the isotope's tabulated quadrupole moment Q (Stone, IAEA, INDC(NDS)-0833, 2021). A site's number counts its element's sites in the structure's order.", "The gradient at Ni is less sure than the known error says. In our repeats of gradients over 0.3 × 10²¹ V/m² that passed our other checks, our DFT code's and VASP's sizes differed by over a quarter at 17 of 48 sites of Ni and 12 of 44 of Ir, against 4% of all others.", "The gradients are those of the magnetic state, whose order, uneven filling of the orbitals or slight distortion can give a site a gradient or an asymmetry that the structure's symmetry forbids. Where it makes a site's atoms differ, the largest is given. An NQR line leaves out the hyperfine field of that order, which would split it.", "The remaining notes are on the crystal's structure and ground state.", "r²SCAN+U can choose the wrong magnetic order, or give one to a crystal that really has none."], "caution": "Some of these results are doubtful; see the notes after them.", "structure": {"cell": {"a": 6.234, "c": 6.061}, "sites": [["Ni", "4a", 0, 0, 0], ["Rh", "4a", 0, 0, 0.4926], ["O", "8b", 0, 0.1958, 0.7437], ["O", "8b", 0, 0.197, 0.2452]], "relaxed_in": "r²SCAN+U (U = 2.4 eV on Ni)", "starting_structure": "a calculated one from the Alexandria database"}, "values": {"sites": {"Ni": {"Vzz_1e21_V_per_m2": -0.74, "asymmetry": 0.69, "isotope": "61Ni", "quadrupole_coupling_size_MHz": 2.91, "highest_NQR_line_MHz": 1.57}, "Rh": {"Vzz_1e21_V_per_m2": -11.4, "asymmetry": 0.46}, "O1": {"Vzz_1e21_V_per_m2": 5.0, "asymmetry": 0.76, "Vzz_axis": "at 20° to its shortest bond (to Rh)", "isotope": "17O", "quadrupole_coupling_size_MHz": 3.09, "highest_NQR_line_MHz": 0.851}, "O2": {"Vzz_1e21_V_per_m2": -10.9, "asymmetry": 0.39, "Vzz_axis": "at right angles to c", "isotope": "17O", "quadrupole_coupling_size_MHz": 6.75, "highest_NQR_line_MHz": 1.97}}}, "ground_state": {"method": "r²SCAN+U", "program": "our DFT code", "energy_above_hull_meV_per_atom": 83, "magnetic_order": "ferromagnetic"}, "notes_on_the_results": {"notes": ["By Löwdin's projections, O1's p orbital along the axis of Vzz holds 1.53 electrons, and the two across it 1.64 each on average; O2's p orbital along the axis of Vzz holds 1.78 electrons, and the two across it 1.55 each on average. These counts move charge from anions to cations, so they compare only between sites with like neighbours, and to about 0.03 electron. In our tests such counts followed large changes of a gradient, but not always those of about 10%.", "At Ni and Rh, a coarser mesh of k-points may change the gradient by up to a quarter, or by 0.04 × 10²¹ V/m² where it is small.", "The remaining notes are on the crystal's structure and ground state.", "The electrons with a U may settle in several states, and this is the lowest that a search found in this cell.", "The crystal comes out as a metal with its U, which suits insulators: a U favours moments, and an order of charges or orbitals that would open a gap can be missed."]}, "run_times": {"this_property": ["Our DFT code, r²SCAN+U single point with electric field gradients, 2 runs (12 atoms, spin-polarised): 36 s (9×9×9 k-mesh) and 72 s (12×12×12 k-mesh) on 16 vCPUs (AMD EPYC).", "Our DFT code, r²SCAN+U single point (12 atoms, 768 k-points, spin-polarised): 49 s on 16 vCPUs (AMD EPYC).", "Together these used 42 vCPU-minutes."]}}